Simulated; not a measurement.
{"formula": "Ba4RhAsBr2", "space_group": "P2/m", "property": "band gap", "method": {"name": "HSE06, without phonons or spin–orbit coupling, but for the values that name the coupling", "program": "dft", "known_error": "In our tests on 13 compounds of Ru, Rh or Os without moments, to which it gave under 2.3 eV, HSE06's gap was always wider than the measured one, by 0.35 eV on average."}, "notes": ["Coordinates of k are in the reciprocal axes of the conventional cell."], "structure": {"cell": {"a": 7.987, "b": 4.627, "c": 8.273, "beta": 108.9}, "sites": [["Ba", "2m", 0.2481, 0, 0.7871], ["Ba", "2n", 0.2322, 0.5, 0.2126], ["Rh", "1a", 0, 0, 0], ["As", "1e", 0.5, 0.5, 0], ["Br", "1f", 0, 0.5, 0.5], ["Br", "1g", 0.5, 0, 0.5]], "relaxed_in": "r²SCAN+rVV10", "starting_structure": "a calculated one from the Alexandria database"}, "values": {"band_gap_eV": 1.21, "gap_type": "indirect", "valence_top_at": "zone-boundary point k = (0, 0.5, 0.5)", "conduction_bottom_at": "zone-boundary point k = (0.5, 0, 0)", "least_direct_gap_eV": 1.52, "least_direct_gap_at": "zone-boundary point k = (0, 0.5, 0.5)", "band_gap_with_spin_orbit_eV": 1.2}, "ground_state": {"method": "r²SCAN+rVV10", "program": "dft", "energy_above_hull_meV_per_atom": 1, "band_gap_eV": 1.08, "magnetic_order": "none"}, "notes_on_the_results": {"notes": ["The gap with spin–orbit coupling is HSE06's, less the 0.01 eV that the coupling takes from the gap in r²SCAN on this structure."]}, "run_times": {"this_property": ["HSE06 single point with band energies (8 atoms, 54 k-points, bands at 10 k-points): 23 s on 16 vCPUs (Intel Xeon).", "r²SCAN single point, 2 runs (8 atoms): 6 s (32 k-points) and 10 s (140 k-points) on 4 vCPUs (Intel Xeon).", "r²SCAN single point with band energies (8 atoms, 32 k-points, bands at 97 k-points): 4 s on 16 vCPUs (AMD EPYC).", "r²SCAN single point with band energies (8 atoms, 32 k-points, bands at 37 k-points): 9 s on 4 vCPUs (Intel Xeon).", "r²SCAN+SOC single point with band energies (8 atoms, 32 k-points, with a search for the band edges over many further k-points): 18 s on 16 vCPUs (Intel Xeon).", "Together these used 14 vCPU-minutes.", "Of these, the runs added for a study of the band edges with spin–orbit coupling (methods run: r²SCAN, r²SCAN+SOC) used 7.5 vCPU-minutes.", "A calculation may also rest on runs that weren't added for it."]}}